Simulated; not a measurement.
{"formula": "Sr2LaPtO6", "space_group": "P2_1/c", "property": "phonon spectrum", "method": {"name": "harmonic phonons by finite displacements in r²SCAN", "program": "The DFT code for the forces and phonopy 4.13 for the interpolation, with our own scripts for the force constants and sums", "known_error": "In our tests on crystals that r²SCAN makes magnetic metals, the highest optical frequency at Γ, without any longitudinal shift, was typically 4% from the measured one and at worst 19% (12 crystals), but it gave a stable ferromagnet (hcp Co) a large imaginary mode in two programs."}, "notes": ["The force constants are from frozen waves at 8 distinct wavevectors, on a superlattice that is at least 11 Å across. The softest waves were calculated again with more k-points.", "The electrons are smeared by 0.15 eV, which weakens any anomaly that comes from the Fermi surface.", "The sums over the modes are given whether or not the crystal survives to each temperature, and leave out anharmonicity, thermal expansion, the electrons' part and the spins' part.", "The k-points can move a metal's low modes far: in our tests a denser mesh raised one by half in one metal, and made a large imaginary one real in another.", "The spectrum is that of this magnetic state, and weak moments that the real metal lacks could hide an instability.", "An instability that the Fermi surface causes between the calculated wavevectors could be missed, as could a weak one to a uniform strain.", "The Debye temperature is that of a Debye spectrum with the same mean frequency, and can lie far from the usual one, which rests on the sound waves.", "The dispersion's lines are in the reciprocal axes of the conventional cell, and run from Γ up to the wave that doubles the primitive cell. A point with * is interpolated, which is least sure for the lowest branches, and can make a real mode imaginary.", "Wavevectors q are in the reciprocal axes of the conventional cell.", "The values leave out spin–orbit coupling.", "The remaining notes are on the crystal's structure and ground state.", "Without a U, r²SCAN can turn an insulating oxide or halide with moments into a metal.", "The magnetic orders were compared without spin–orbit coupling, which is strong on Pt, and can change which is lowest.", "r²SCAN can give a metal moments that are too large, or that the real one lacks, and can choose the wrong order."], "caution": "Some of these results are doubtful; see the notes after them.", "structure": {"cell": {"a": 5.9, "b": 6.006, "c": 10.135, "beta": 124.49}, "sites": [["Sr", "4e", 0.2683, 0.0459, 0.7514], ["La", "2a", 0, 0, 0], ["Pt", "2d", 0.5, 0, 0.5], ["O", "4e", 0.1827, 0.0294, 0.2752], ["O", "4e", 0.2816, 0.6951, 0.0496], ["O", "4e", 0.3689, 0.2333, 0.0537]], "relaxed_in": "r²SCAN", "starting_structure": "a calculated one from the Alexandria database"}, "values": {"has_imaginary_modes": false, "highest_frequency_cm-1": 693, "optical_frequencies_at_gamma_cm-1": [65, 78, 89, 92, 99, 107, 107, 111, 114, 114, 122, 124, 138, 138, 143, 155, 157, 165, 172, 172, 175, 178, 185, 196, 197, 222, 243, 267, 282, 294, 295, 303, 316, 321, 327, 336, 344, 345, 346, 347, 362, 369, 373, 382, 395, 460, 506, 518, 527, 527, 530, 533, 536, 540, 554, 647, 693], "frequencies_at_zone_boundary_cm-1": {"q = (1/2, 0, 0)": [33, 35, 60, 80, 86, 89, 90, 96, 99, 108, 110, 112, 135, 138, 138, 139, 144, 147, 151, 155, 158, 160, 160, 163, 170, 171, 184, 186, 220, 228, 274, 274, 303, 306, 309, 313, 320, 324, 334, 335, 349, 350, 355, 357, 358, 363, 404, 408, 473, 498, 499, 508, 545, 550, 550, 555, 562, 562, 690, 691], "q = (0, 1/2, 1/2)": [40, 40, 77, 77, 81, 81, 90, 90, 96, 96, 121, 121, 139, 139, 142, 142, 148, 148, 150, 150, 158, 158, 163, 163, 170, 170, 188, 188, 218, 218, 281, 281, 303, 303, 313, 313, 327, 327, 328, 328, 346, 346, 358, 358, 365, 365, 400, 400, 486, 486, 498, 498, 545, 545, 555, 555, 559, 559, 693, 693], "q = (0, 0, 1/2)": [41, 41, 48, 48, 90, 90, 103, 103, 110, 110, 117, 117, 122, 122, 126, 126, 135, 135, 143, 143, 160, 160, 174, 174, 186, 186, 194, 194, 228, 228, 280, 280, 288, 288, 314, 314, 326, 326, 334, 334, 351, 351, 366, 366, 369, 369, 375, 375, 497, 497, 506, 506, 528, 528, 536, 536, 555, 555, 685, 685], "q = (1/2, 1/2, 0)": [50, 50, 70, 70, 85, 85, 90, 90, 95, 95, 102, 102, 113, 113, 125, 125, 145, 145, 163, 163, 165, 165, 176, 176, 182, 182, 190, 190, 221, 221, 287, 287, 293, 293, 301, 301, 322, 322, 342, 342, 344, 344, 356, 356, 380, 380, 401, 401, 508, 508, 527, 527, 538, 538, 543, 543, 550, 550, 664, 664], "q = (0, 1/2, 0)": [57, 57, 73, 73, 81, 81, 94, 94, 102, 102, 104, 104, 120, 120, 137, 137, 142, 142, 156, 156, 165, 165, 172, 172, 178, 178, 191, 191, 220, 220, 283, 283, 301, 301, 307, 307, 326, 326, 332, 332, 344, 344, 360, 360, 375, 375, 391, 391, 493, 493, 506, 506, 542, 542, 544, 544, 556, 556, 683, 683], "q = (1/2, 0, 1/2)": [59, 59, 69, 69, 78, 78, 92, 92, 101, 101, 112, 112, 123, 123, 128, 128, 145, 145, 152, 152, 163, 163, 173, 173, 176, 176, 186, 186, 223, 223, 285, 285, 290, 290, 318, 318, 320, 320, 331, 331, 340, 340, 357, 357, 385, 385, 391, 391, 492, 492, 516, 516, 539, 539, 550, 550, 554, 554, 682, 682], "q = (1/2, 1/2, 1/2)": [62, 62, 63, 63, 91, 91, 97, 97, 101, 101, 104, 104, 112, 112, 112, 112, 124, 124, 163, 163, 170, 170, 182, 182, 184, 184, 197, 197, 222, 222, 283, 283, 298, 298, 304, 304, 324, 324, 329, 329, 353, 353, 364, 364, 372, 372, 403, 403, 499, 499, 530, 530, 537, 537, 539, 539, 549, 549, 653, 653]}, "dispersion_cm-1": {"(ζ, 0, 0)": {"ζ = 0": [0, 0, 0, 65, 78, 89, 92, 99, 107, 107, 111, 114, 114, 122, 124, 138, 138, 143, 155, 157, 165, 172, 172, 175, 178, 185, 196, 197, 222, 243, 267, 282, 294, 295, 303, 316, 321, 327, 336, 344, 345, 346, 347, 362, 369, 373, 382, 395, 460, 506, 518, 527, 527, 530, 533, 536, 540, 554, 647, 693], "ζ = 1/4*": [47, 48, 52, 67, 77, 82, 96, 103, 104, 107, 111, 115, 119, 122, 127, 133, 135, 147, 151, 157, 160, 161, 172, 173, 177, 182, 189, 193, 219, 234, 272, 285, 294, 299, 304, 316, 327, 327, 331, 339, 342, 344, 354, 361, 363, 381, 385, 398, 470, 498, 511, 522, 535, 540, 544, 545, 550, 551, 672, 692], "ζ = 1/2": [33, 35, 60, 80, 86, 89, 90, 96, 99, 108, 110, 112, 135, 138, 138, 139, 144, 147, 151, 155, 158, 160, 160, 163, 170, 171, 184, 186, 220, 228, 274, 274, 303, 306, 309, 313, 320, 324, 334, 335, 349, 350, 355, 357, 358, 363, 404, 408, 473, 498, 499, 508, 545, 550, 550, 555, 562, 562, 690, 691]}, "(0, ζ, 0)": {"ζ = 0": [0, 0, 0, 65, 78, 89, 92, 99, 107, 107, 111, 114, 114, 122, 124, 138, 138, 143, 155, 157, 165, 172, 172, 175, 178, 185, 196, 197, 222, 243, 267, 282, 294, 295, 303, 316, 321, 327, 336, 344, 345, 346, 347, 362, 369, 373, 382, 395, 460, 506, 518, 527, 527, 530, 533, 536, 540, 554, 647, 693], "ζ = 1/4*": [32, 40, 67, 68, 77, 78, 91, 102, 104, 111, 113, 114, 119, 120, 122, 127, 133, 144, 160, 161, 163, 167, 168, 174, 178, 190, 191, 193, 220, 232, 274, 289, 291, 301, 305, 314, 319, 325, 336, 344, 345, 346, 353, 361, 365, 373, 392, 392, 472, 505, 509, 514, 535, 536, 541, 543, 549, 552, 663, 691], "ζ = 1/2": [57, 57, 73, 73, 81, 81, 94, 94, 102, 102, 104, 104, 120, 120, 137, 137, 142, 142, 156, 156, 165, 165, 172, 172, 178, 178, 191, 191, 220, 220, 283, 283, 301, 301, 307, 307, 326, 326, 332, 332, 344, 344, 360, 360, 375, 375, 391, 391, 493, 493, 506, 506, 542, 542, 544, 544, 556, 556, 683, 683]}, "(0, 0, ζ)": {"ζ = 0": [0, 0, 0, 65, 78, 89, 92, 99, 107, 107, 111, 114, 114, 122, 124, 138, 138, 143, 155, 157, 165, 172, 172, 175, 178, 185, 196, 197, 222, 243, 267, 282, 294, 295, 303, 316, 321, 327, 336, 344, 345, 346, 347, 362, 369, 373, 382, 395, 460, 506, 518, 527, 527, 530, 533, 536, 540, 554, 647, 693], "ζ = 1/4*": [22, 25, 55, 57, 67, 86, 101, 107, 109, 110, 111, 116, 118, 118, 129, 132, 136, 139, 148, 159, 159, 163, 170, 181, 181, 182, 196, 196, 223, 237, 271, 284, 289, 292, 309, 315, 326, 327, 331, 339, 348, 350, 354, 362, 371, 373, 380, 385, 473, 501, 512, 521, 527, 528, 534, 542, 549, 550, 664, 692], "ζ = 1/2": [41, 41, 48, 48, 90, 90, 103, 103, 110, 110, 117, 117, 122, 122, 126, 126, 135, 135, 143, 143, 160, 160, 174, 174, 186, 186, 194, 194, 228, 228, 280, 280, 288, 288, 314, 314, 326, 326, 334, 334, 351, 351, 366, 366, 369, 369, 375, 375, 497, 497, 506, 506, 528, 528, 536, 536, 555, 555, 685, 685]}}, "density_of_states": {"bin_width_cm-1": 40, "percent_of_modes": [1, 7, 15, 12, 13, 3, 1, 9, 12, 7, 1, 0, 5, 11, 0, 0, 2, 2]}, "mean_frequency_cm-1": 277, "mean_frequency_by_element_cm-1": {"Sr": 120, "La": 141, "Pt": 199, "O": 366}, "debye_temperature_of_the_mean_frequency_K": 532, "widest_gap_cm-1": 85, "branch_groups": [{"branches": 28, "range_cm-1": [0, 197], "kinetic_energy_percent": {"Sr": 41, "O": 22, "La": 21, "Pt": 16}}, {"branches": 2, "range_cm-1": [217, 243], "kinetic_energy_percent": {"O": 85}}, {"branches": 18, "range_cm-1": [267, 408], "kinetic_energy_percent": {"O": 93}}, {"branches": 10, "range_cm-1": [460, 562], "kinetic_energy_percent": {"O": 95}}, {"branches": 2, "range_cm-1": [647, 693], "kinetic_energy_percent": {"O": 96}}], "zero_point_energy_meV_per_atom": 51.6, "vibrational_free_energy_meV_per_atom": {"50 K": 51, "100 K": 49, "200 K": 35, "298 K": 13, "600 K": -93, "1000 K": -291}, "vibrational_entropy_J_per_K_mol_atoms": {"50 K": 2.4, "100 K": 7.7, "200 K": 17.6, "298 K": 25.4, "600 K": 41.2, "1000 K": 53.5}, "isochoric_heat_capacity_J_per_K_mol_atoms": {"50 K": 4.9, "100 K": 10.8, "200 K": 17.8, "298 K": 20.9, "600 K": 23.8, "1000 K": 24.5}, "isochoric_specific_heat_at_298_K_J_per_g_K": 0.345, "mean_on_site_force_constant_N_per_m": {"Sr": 87, "La": 190, "Pt": 696, "O": 148}, "rms_displacement_along_one_axis_at_298_K_Å": {"Sr": 0.098, "La": 0.076, "Pt": 0.059, "O": 0.102}, "rms_displacement_along_one_axis_at_0_K_Å": {"Sr": 0.043, "La": 0.033, "Pt": 0.026, "O": 0.062}, "rms_displacement_by_axis_at_298_K_Å": {"Sr": {"a": 0.098, "b": 0.094, "c": 0.099}, "La": {"a": 0.077, "b": 0.074, "c": 0.08}, "Pt": {"a": 0.059, "b": 0.058, "c": 0.059}, "O": {"a": 0.1, "b": 0.099, "c": 0.103}}}, "ground_state": {"method": "r²SCAN", "program": "dft", "energy_above_hull_meV_per_atom": 41, "magnetic_order": "ferromagnetic"}, "notes_on_the_results": {"notes": ["The zone's boundary is listed only where a wave doubles the cell. The softest mode there has 49% of its kinetic energy on Sr, 29% on La and 23% on O.", "It's calculated as a metal, without LO–TO splitting, so if the real crystal has a gap, the top of each band of modes may be too low.", "The forces are those of its calculated ferromagnetic order at 0 K.", "The remaining notes are on the crystal's structure and ground state.", "Spin–orbit coupling takes the ground state's density of states at the Fermi level from 0.36 to 0.50 per eV per atom.", "Spin–orbit coupling takes the ground state's largest spin moment from 0.35 to 0.21 μB."]}, "run_times": {"this_property": ["r²SCAN single point, 176 runs (spin-polarised): from 37 s (20 atoms, 192 k-points) to 5.2 min (40 atoms, 96 k-points) on 16 vCPUs, summing to 6.2 h.", "phonopy, phonon spectrum and thermal properties from given force constants (20 atoms): 3 s on 4 vCPUs (AMD EPYC).", "phonopy, phonon density of states from given force constants (20 atoms): 2 s on 4 vCPUs (AMD EPYC).", "phonopy, phonon dispersion from given force constants (20 atoms): 2 s on 4 vCPUs (AMD EPYC).", "Together these used 99 vCPU-hours."]}}